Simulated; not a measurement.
{"material": "amorphous SiO₂/largely crystalline HfO₂ with an oxide layer of 75% Al and 25% Hg", "family": "dipole layers between amorphous silica and largely crystalline hafnia", "design": {"dopant": "Al", "codopant": "Hg", "share": 25}, "added_cations_1e14_per_cm2": {"Al": 5.44, "Hg": 1.81}, "method": "Learned potentials made this structure. NEP89 quenched the two films, and PET-MAD relaxed them, and then, with every mass set to 25 u, melted the middle of the stack at 5000 K, held it at 3200 K for 4.5 ps, cooled it to 1400 K in 9 ps and then to 100 K, and relaxed it. r²SCAN at 500 eV (PAW, Γ point, dipole correction) then relaxed it for up to 12 steps, towards 0.12 eV/Å. Atoms tagged 0 stayed where the potentials put them, and those tagged 2 moved as one body. The undoped stacks' and crystalline oxides' values were calculated beforehand in the DFT code, with the same PAW files. A threshold shift is the vacuum step of a blank, which is the same stack with a layer of HfO₂, less this stack's.", "check_against_measurements": "This method missed its check: for six elements, differences between mean shifts were 0.32 V off, where 0.25 was allowed and predicting no change gives 0.44. That supports a large change's direction, and not its size. The other quantities are unchecked. Measured with Al alone, in other stacks: +40 mV for each 10¹⁴/cm² (Suarez-Segovia et al., IEEE Electron Device Letters), and +0.12 V for 0.56 nm of its oxide (Zheng et al., IEEE Transactions on Electron Devices, 2022). No measured shift was compared for Hg.", "limits": "There is no silicon channel, gate metal or fixed charge, and the layer was put at the interface by hand. The potentials have no explicit long-range electrostatics. PET-MAD's energies favour large dipoles more than r²SCAN's do, so it probably exaggerates differences between layers. The slab's free faces can set its gap. The melt's height is fixed by an assumed volume for each oxide, which the added thickness mostly repeats.", "note": "This is one small glass. Its step scatters from glass to glass by 0.6 to 1.2 V, depending on the layer, so only the mean of many is a prediction. A state's shares are as the DFT code divides it among the atoms, and another division would give other shares.", "zero_of_the_shifts": "The blank only adds HfO₂ to HfO₂, which should shift nothing, yet its vacuum step lies 0.26 ± 0.05 V from that of the stack with no layer, for an unknown cause. So the zero of these shifts is unsure by about that much, and those from the blank were mostly more negative than the measured ones.", "threshold_shift_of_all_cells_V": {"mean": -0.363, "standard_error": 0.088, "cells": 101, "mean_from_the_stack_with_no_layer": -0.082}, "r2SCAN": {"vacuum_step_hafnia_less_silica_eV": -1.278, "slab_gap_eV": 0.359, "highest_filled_state_shares": {"O": 0.51, "Si": 0.11, "Hf": 0.0, "Al": 0.01, "Hg": 0.37}, "lowest_empty_state_shares": {"O": 0.76, "Si": 0.0, "Hf": 0.04, "Al": 0.0, "Hg": 0.2}, "threshold_shift_V": -0.617, "largest_force_left_eV_per_angstrom": 0.112, "dopants": {"Al": {"effective_coordination_number": 4.19, "oxygen_bond_angstrom": 1.792, "share_of_its_oxygens_on_Si": 0.6, "share_of_its_oxygens_on_Hf": 0.4}, "Hg": {"effective_coordination_number": 5.3, "oxygen_bond_angstrom": 2.481, "share_of_its_oxygens_on_Si": 0.54, "share_of_its_oxygens_on_Hf": 0.46}}, "Si_O_Si_bridges": 40, "oxygens_on_one_Si": 15, "O_O_bonds": 0}, "structure_from_the_learned_potentials": {"cell_angstrom": [10.5, 10.5, 29.0], "elements": "O O O O Si Si O Si Si Si Si O O Si O O O O Si O O O Si O O O Si Si O Si Si Si Si O O O O Si O O O Si O Si O O O O Si O O O O O O Si Si O Si O O O O O Si O O O O Si O O Hf O O O O O O O O O O O O O O Hf O Hf O Hf O O Hf O O O O O Hf Hf O Hf O O O O O Hf O Hf Hf Hf O Hf O Hf O Hf O O O O O O Hf Hf Hf O Hf O O O Hf Hf Hf O O O O Hf Hf O O O Al Al O O Hg O O Al Al O O O O Hg Al Al O", "tags": "1110011010111111010010010010010001010111011110111000001101001110101001011121111211222112221122121211212122222221122212121212111222121121211211121111111111111111111", "positions_angstrom": [[3.386, 3.02, 11.449], [5.34, 10.238, 15.004], [7.846, 5.626, 15.782], [1.158, 9.436, 7.525], [10.282, 9.322, 8.332], [4.566, 9.027, 15.824], [1.316, 1.616, 12.299], [3.871, 9.848, 6.84], [4.685, 3.918, 11.083], [7.702, 5.45, 6.791], [4.069, 0.113, 9.728], [1.302, 6.539, 10.632], [2.629, 6.523, 13.031], [7.521, 7.816, 12.39], [4.262, 7.766, 14.908], [9.039, 7.893, 11.753], [6.388, 6.367, 6.592], [9.844, 10.339, 12.27], [8.786, 3.986, 9.184], [4.925, 8.612, 6.67], [10.256, 4.718, 9.051], [4.45, 1.598, 9.161], [5.206, 7.167, 7.353], [7.209, 9.122, 13.18], [5.641, 7.363, 8.918], [8.546, 9.056, 5.752], [2.273, 7.314, 11.702], [4.771, 2.083, 7.648], [7.656, 3.997, 6.057], [1.001, 5.088, 10.004], [1.164, 9.407, 5.914], [3.706, 4.853, 8.248], [9.131, 0.048, 6.155], [4.687, 4.583, 9.585], [3.899, 6.18, 7.312], [5.333, 2.394, 15.367], [9.299, 10.493, 7.784], [9.621, 3.94, 12.042], [7.903, 2.32, 16.099], [3.245, 9.996, 16.067], [9.624, 7.906, 7.871], [10.264, 8.98, 11.51], [1.251, 8.565, 12.028], [10.41, 1.2, 12.943], [5.3, 9.665, 10.209], [0.422, 7.996, 5.506], [5.104, 5.001, 12.165], [3.678, 7.699, 10.876], [5.193, 8.029, 10.347], [3.931, 3.467, 7.416], [6.352, 2.299, 7.516], [4.395, 0.877, 6.605], [0.125, 0.099, 5.448], [2.744, 9.601, 5.655], [10.439, 1.056, 14.531], [2.905, 1.578, 12.137], [9.46, 7.758, 6.235], [6.383, 7.52, 11.294], [7.792, 2.586, 6.862], [8.871, 6.288, 6.015], [8.496, 3.915, 10.769], [9.437, 2.428, 12.544], [9.324, 4.931, 13.28], [8.246, 1.367, 5.872], [6.9, 2.516, 14.87], [8.867, 2.793, 8.073], [3.144, 0.412, 10.996], [2.251, 5.004, 8.947], [7.91, 5.144, 8.397], [8.636, 5.944, 14.413], [3.472, 9.816, 8.428], [10.393, 9.336, 9.919], [2.074, 2.556, 18.063], [3.608, 1.272, 13.514], [1.509, 9.463, 23.549], [8.662, 0.64, 17.946], [3.153, 5.755, 19.867], [9.734, 7.069, 14.696], [0.049, 6.927, 17.617], [6.751, 5.964, 23.552], [3.144, 9.64, 19.88], [3.246, 0.835, 18.132], [1.823, 7.712, 21.732], [9.566, 9.468, 23.5], [9.563, 5.972, 23.507], [5.915, 3.988, 17.427], [3.409, 4.405, 17.691], [5.604, 0.715, 23.121], [4.353, 4.222, 21.539], [8.195, 5.968, 22.03], [8.049, 7.7, 17.991], [2.09, 9.675, 17.963], [4.353, 0.715, 21.534], [7.079, 4.217, 21.736], [7.142, 9.573, 18.087], [7.078, 0.716, 21.736], [0.832, 4.18, 17.892], [4.309, 5.975, 23.497], [8.473, 5.929, 19.83], [0.454, 9.38, 19.212], [5.607, 4.216, 23.124], [4.704, 0.754, 19.466], [7.077, 7.717, 21.739], [4.637, 4.307, 19.378], [1.826, 0.715, 21.732], [9.606, 0.716, 21.546], [9.565, 2.466, 23.501], [6.752, 9.467, 23.552], [1.824, 4.219, 21.726], [2.941, 9.464, 22.016], [4.31, 9.467, 23.489], [9.957, 0.69, 19.492], [7.403, 5.754, 17.814], [0.361, 0.714, 23.127], [9.605, 4.219, 21.547], [5.603, 7.716, 23.125], [6.054, 0.832, 17.815], [0.361, 4.215, 23.128], [0.531, 5.976, 19.783], [0.359, 7.713, 23.13], [0.548, 2.402, 19.666], [1.508, 5.961, 23.55], [8.509, 9.454, 19.886], [1.508, 2.468, 23.543], [2.737, 7.797, 17.903], [3.208, 2.67, 19.818], [7.27, 2.442, 18.124], [2.944, 5.966, 22.019], [8.193, 9.466, 22.028], [4.311, 2.467, 23.488], [9.975, 4.197, 19.47], [6.752, 2.466, 23.548], [0.719, 0.962, 17.579], [0.53, 9.151, 16.288], [8.196, 2.466, 22.027], [9.672, 7.624, 19.359], [2.942, 2.468, 22.014], [5.781, 2.584, 19.63], [8.484, 2.371, 19.879], [9.606, 7.713, 21.546], [5.834, 5.93, 19.077], [1.877, 5.96, 18.177], [9.826, 0.23, 16.18], [4.353, 7.715, 21.536], [7.308, 6.488, 13.433], [5.886, 9.612, 19.65], [7.011, 10.179, 14.488], [4.418, 3.746, 16.25], [8.54, 4.142, 18.043], [8.042, 9.826, 15.864], [6.378, 2.232, 11.813], [1.855, 6.364, 15.84], [3.066, 2.462, 16.151], [3.952, 1.113, 15.242], [3.183, 6.422, 14.698], [6.91, 3.865, 13.989], [4.463, 5.092, 14.944], [5.529, 8.642, 17.078], [0.578, 4.218, 11.35], [4.594, 7.773, 19.273], [5.824, 5.184, 13.746], [0.394, 7.397, 15.954], [7.189, 1.298, 13.804]]}, "structure_after_r2SCAN": {"cell_angstrom": [10.5, 10.5, 29.0], "elements": "O O O O Si Si O Si Si Si Si O O Si O O O O Si O O O Si O O O Si Si O Si Si Si Si O O O O Si O O O Si O Si O O O O Si O O O O O O Si Si O Si O O O O O Si O O O O Si O O Hf O O O O O O O O O O O O O O Hf O Hf O Hf O O Hf O O O O O Hf Hf O Hf O O O O O Hf O Hf Hf Hf O Hf O Hf O Hf O O O O O O Hf Hf Hf O Hf O O O Hf Hf Hf O O O O Hf Hf O O O Al Al O O Hg O O Al Al O O O O Hg Al Al O", "tags": "1110011010111111010010010010010001010111011110111000001101001110101001011121111211222112221122121211212122222221122212121212111222121121211211121111111111111111111", "positions_angstrom": [[3.452, 3.056, 11.364], [5.534, 10.306, 14.786], [8.045, 5.708, 15.654], [1.158, 9.436, 7.525], [10.282, 9.322, 8.332], [4.785, 9.079, 15.596], [1.393, 1.639, 12.129], [3.871, 9.848, 6.84], [4.772, 3.921, 11.0], [7.702, 5.45, 6.791], [4.114, 0.1, 9.701], [1.297, 6.586, 10.571], [2.707, 6.481, 12.908], [7.622, 7.824, 12.26], [4.401, 7.837, 14.689], [9.136, 7.877, 11.646], [6.388, 6.367, 6.592], [9.925, 10.324, 12.289], [8.786, 3.986, 9.184], [4.925, 8.612, 6.67], [10.253, 4.726, 9.032], [4.45, 1.598, 9.161], [5.206, 7.167, 7.353], [7.336, 9.137, 13.042], [5.641, 7.363, 8.918], [8.546, 9.056, 5.752], [2.316, 7.325, 11.617], [4.771, 2.083, 7.648], [7.656, 3.997, 6.057], [1.003, 5.119, 9.959], [1.164, 9.407, 5.914], [3.706, 4.853, 8.248], [9.131, 0.048, 6.155], [4.727, 4.618, 9.534], [3.899, 6.18, 7.312], [5.577, 2.465, 15.221], [9.299, 10.493, 7.784], [9.705, 3.952, 11.975], [8.14, 2.394, 15.908], [3.5, 10.083, 15.921], [9.624, 7.906, 7.871], [10.348, 8.988, 11.475], [1.326, 8.577, 12.018], [10.517, 1.236, 12.811], [5.372, 9.68, 10.166], [0.422, 7.996, 5.506], [5.209, 5.02, 12.061], [3.711, 7.738, 10.822], [5.231, 8.053, 10.318], [3.931, 3.467, 7.416], [6.352, 2.299, 7.516], [4.395, 0.877, 6.605], [0.125, 0.099, 5.448], [2.744, 9.601, 5.655], [10.642, 1.208, 14.405], [2.987, 1.616, 12.037], [9.46, 7.758, 6.235], [6.419, 7.517, 11.258], [7.792, 2.586, 6.862], [8.871, 6.288, 6.015], [8.523, 3.98, 10.777], [9.511, 2.427, 12.417], [9.506, 4.936, 13.236], [8.246, 1.367, 5.872], [7.131, 2.57, 14.674], [8.867, 2.793, 8.073], [3.228, 0.384, 10.994], [2.251, 5.004, 8.947], [7.91, 5.144, 8.397], [8.81, 6.004, 14.265], [3.472, 9.816, 8.428], [10.457, 9.393, 9.912], [2.294, 2.605, 17.88], [3.691, 1.37, 13.426], [1.788, 9.514, 23.329], [8.883, 0.711, 17.738], [3.414, 5.885, 19.634], [9.886, 7.157, 14.52], [0.282, 7.035, 17.404], [7.03, 6.015, 23.332], [3.52, 9.46, 19.579], [3.35, 0.802, 18.142], [2.102, 7.763, 21.512], [9.845, 9.518, 23.279], [9.842, 6.022, 23.286], [6.14, 4.105, 17.299], [3.626, 4.489, 17.488], [5.883, 0.766, 22.9], [4.632, 4.273, 21.319], [8.474, 6.019, 21.81], [8.3, 7.768, 17.772], [2.25, 9.688, 17.621], [4.632, 0.766, 21.314], [7.358, 4.268, 21.516], [7.405, 9.608, 17.787], [7.357, 0.767, 21.516], [1.052, 4.223, 17.672], [4.588, 6.026, 23.277], [8.69, 5.995, 19.599], [0.731, 9.431, 19.011], [5.886, 4.267, 22.904], [5.01, 0.874, 19.24], [7.356, 7.767, 21.518], [4.864, 4.383, 19.167], [2.106, 0.766, 21.512], [9.885, 0.767, 21.326], [9.844, 2.517, 23.281], [7.031, 9.517, 23.332], [2.103, 4.269, 21.506], [3.22, 9.515, 21.796], [4.589, 9.518, 23.269], [10.205, 0.753, 19.28], [7.626, 5.846, 17.617], [0.64, 0.765, 22.907], [9.884, 4.269, 21.327], [5.882, 7.766, 22.904], [6.279, 0.894, 17.625], [0.64, 4.266, 22.908], [0.772, 6.026, 19.545], [0.638, 7.764, 22.91], [0.821, 2.452, 19.464], [1.787, 6.012, 23.33], [8.756, 9.526, 19.645], [1.787, 2.519, 23.323], [3.03, 7.825, 17.609], [3.51, 2.776, 19.571], [7.549, 2.515, 17.918], [3.223, 6.017, 21.799], [8.472, 9.517, 21.808], [4.59, 2.518, 23.268], [10.208, 4.244, 19.259], [7.031, 2.517, 23.328], [0.93, 1.011, 17.346], [0.762, 9.223, 16.034], [8.475, 2.517, 21.806], [9.91, 7.695, 19.16], [3.222, 2.518, 21.794], [6.06, 2.665, 19.424], [8.766, 2.426, 19.65], [9.885, 7.764, 21.326], [5.897, 6.205, 18.739], [2.076, 5.994, 17.925], [10.027, 0.318, 15.978], [4.632, 7.765, 21.316], [7.461, 6.502, 13.314], [6.114, 9.598, 19.399], [7.213, 10.239, 14.295], [4.656, 3.816, 16.086], [8.762, 4.218, 17.843], [8.236, 9.892, 15.686], [6.469, 2.22, 11.609], [2.04, 6.416, 15.666], [3.358, 2.462, 16.076], [4.212, 1.18, 15.071], [3.373, 6.446, 14.511], [7.119, 3.932, 13.831], [4.669, 5.151, 14.805], [5.787, 8.693, 16.814], [0.655, 4.223, 11.297], [4.743, 7.889, 19.098], [6.01, 5.216, 13.572], [0.585, 7.464, 15.726], [7.392, 1.342, 13.638]]}, "run_times": ["melt and quench of 2 cells with the learned potential PET-MAD, 64 runs (163 atoms): 2,232 to 5,127 s each on 4 vCPUs (AMD EPYC, Intel Xeon).", "r²SCAN relaxation, 123 runs (163 atoms): 96 to 1,731 s each on 16 vCPUs (AMD EPYC, Intel Xeon).", "HSE06 single point, 3 runs (163 atoms): 412 to 767 s each on 16 vCPUs (AMD EPYC, Intel Xeon)."]}